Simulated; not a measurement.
{"formula": "V6PtGa5", "space_group": "Immm", "property": "Bader charges", "method": {"name": "r²SCAN, with Bader's analysis of the density", "program": "our DFT code", "known_error": "In our tests on over 100 crystals, our DFT code's and VASP's mean charges of an element differed by 0.01 e in the median, and by about 0.3 e at most, in perchlorates, where our DFT code's match a calculation with all the electrons."}, "notes": ["Sites are numbered by element in the order of the structure's list, and are given only where an element's atoms differ by 0.05 e or more.", "A Bader charge is not an oxidation state: in a salt it's usually smaller, and in an alloy it also counts how the atoms share the space.", "Our own script averages the atoms' charges, and gives any maximum of the density on a bond between two like atoms of a non-metal or metalloid to those atoms.", "Electrons between the atoms, as in an electride, count as an atom's unless the density has a maximum there.", "The values leave out spin–orbit coupling.", "The remaining notes are on the crystal's structure and ground state.", "r²SCAN can give a metal moments that are too large, or that the real one lacks, and can choose the wrong order.", "r²SCAN's large moments on V made several metals' volumes over 5% too large in our tests."], "structure": {"cell": {"a": 3.715, "b": 7.96, "c": 11.6}, "sites": [["V", "4g", 0, 0.2607, 0], ["V", "8l", 0, 0.2438, 0.3314], ["Pt", "2b", 0, 0.5, 0.5], ["Ga", "2c", 0.5, 0.5, 0], ["Ga", "4i", 0, 0, 0.1553], ["Ga", "4j", 0.5, 0, 0.3298]], "relaxed_in": "r²SCAN", "starting_structure": "a calculated one from the Alexandria database"}, "values": {"mean_charges_e": {"V": 0.73, "Pt": -1.72, "Ga": -0.53}, "charges_of_unlike_sites_e": {"V1": 0.79, "V2": 0.7, "Ga1": -0.71, "Ga2": -0.28, "Ga3": -0.7}, "mean_basin_volumes_Å3": {"V": 11.6, "Pt": 21.5, "Ga": 16.0}}, "ground_state": {"method": "r²SCAN", "program": "our DFT code", "energy_above_hull_meV_per_atom": 0, "magnetic_order": "antiferromagnetic"}, "run_times": {"this_property": ["Our DFT code, r²SCAN single point with Bader charges (12 atoms, 540 k-points, spin-polarised): 56 s on 16 vCPUs (AMD EPYC)."]}}